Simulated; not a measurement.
{"formula": "K4BeP2", "space_group": "R-3m", "property": "point defect", "of": {"defect": "P vacancy"}, "method": {"name": "HSE06 supercell at one k-point, with the atoms held where r²SCAN+rVV10 left them after a search in PBEsol, and corrected for its size", "program": "VASP 6.6.1, with our DFT code for the band gap and the permittivities, and pydefect 0.10.1 for the correction", "known_error": "Seven anion vacancies' levels were 0.5 eV from measured ones on average."}, "notes": ["Charges from +3 to −3 were calculated, in a supercell of 56 atoms whose images lie 11.1 Å apart. There, at one mean-value k-point, away from Γ, VASP relaxed 14 defect structures with PBEsol, and then, with r²SCAN+rVV10, the best at each charge that the defect held. A relaxation stops, often at its first step in the second functional, once it is predicted to gain under 4 meV more in the first or 8 meV in the second, and that gain is counted. One that runs out of steps may have up to 50 meV left. The size correction (after Kumagai and Oba) uses a static permittivity of 6.4 to 10.0 by axis.", "The remaining notes are on the crystal's structure and ground state.", "The gap in r²SCAN+rVV10 is typically 20 to 30% too narrow, by our tests."], "caution": "Some of these results are doubtful; see the notes after them.", "values": {"stable_charges": null, "transition_levels": null}, "structure": {"cell": {"a": 5.529, "c": 25.056}, "sites": [["K", "6c", 0, 0, 0.2085], ["K", "6c", 0, 0, 0.3761], ["Be", "3a", 0, 0, 0], ["P", "6c", 0, 0, 0.0791]], "relaxed_in": "r²SCAN+rVV10", "starting_structure": "a measured one from the Crystallography Open Database"}, "ground_state": {"method": "r²SCAN+rVV10", "program": "our DFT code", "energy_above_hull_meV_per_atom": 0, "magnetic_order": "none"}, "notes_on_the_results": {"notes": ["VASP then ran HSE06 on four of the defect's structures and on the perfect cell, with the atoms held. Those are the states that were stable in r²SCAN or might become so, and the hybrid hasn't tested any other charge. The valence-band top is the perfect cell's highest level, moved by r²SCAN's step from its k-point to the true top, and the gap of 1.9 eV is HSE06's by our DFT code.", "Its levels in HSE06 aren't settled, since not every run finished soundly.", "Counting from the valence-band top, the study from r²SCAN+rVV10's energies, in the same gap, has (+1/0) not settled.", "These further numbers aren't settled. By HSE06's own states, at +1, 0 and −1, the charge is +1 throughout the gap."]}, "run_times": {"this_property": ["Our DFT code, r²SCAN single point, 2 runs (7 atoms): 3 s (49 k-points) and 6 s (196 k-points) on 4 vCPUs (AMD EPYC).", "Our DFT code, r²SCAN single point with band energies, 2 runs (7 atoms, 49 k-points): 3 s (bands at 9 k-points) and 7 s (bands at 36 k-points) on 4 vCPUs (AMD EPYC).", "Our DFT code, HSE06 single point with band energies (7 atoms, 49 k-points, bands at 1 k-point): 20 s on 16 vCPUs (Intel Xeon).", "Our DFT code, r²SCAN single point with band energies (7 atoms, 108 k-points, bands at 4 k-points): 5 s on 4 vCPUs (Intel Xeon).", "Our DFT code, r²SCAN DFPT Γ-point phonons, permittivity and Born charges with their ground state (7 atoms, 108 k-points, further k-points of its own for the field's response): 24 s on 16 vCPUs (Intel Xeon).", "pydefect, finite-size charge corrections, 25 runs: 2 to 4 s each on 4 vCPUs, summing to 70 s.", "Its runs, timed or not, include those on the perfect crystal, and the semilocal search for the defect's structures."]}}